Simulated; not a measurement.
{"formula": "LaFe2GeC", "space_group": "Cmcm", "property": "relaxed structure and formation energy", "method": {"name": "r²SCAN", "program": "dft", "known_error": "On magnetic metals in our tests, it missed measured formation enthalpies by 0.08 eV per atom and volumes by 2% on average. Its competing phases and elements may have used any of our builds. Put on one zero, their energies agreed within 0.13 meV per atom in nine of ten, but about one magnetic run in fifty ended in another state."}, "notes": ["A learned potential took the relaxation's first steps, and DFT finished it. No distortion of lower symmetry was looked for, except any that an order of spins or orbitals brings, so the crystal may be unstable against one.", "The hull is built from a list of measured and predicted phases of these elements, in the same method. Most of those were relaxed by a learned potential and then loosely by DFT, which in a few left the potential's cell as it was.", "In our tests the cohesive energies of 22 transition metals missed by 0.4 eV per atom on average, and a compound carries its elements' errors in proportion.", "The states at the Fermi level are averaged over about 0.1 eV.", "Our list of phases has no other structure of this formula, so none was compared.", "r²SCAN puts the magnetic metals Cr, Fe and Co too low in energy beside many of their compounds, so one that has been made can seem unstable, most of all where that element is among its competing phases. In our tests, the formation energies of CoSb, Co₂P, Zr₂Co, HfCo₂, FeGe, FeSi and Cr₃Si lay about 0.1 to 0.2 eV per atom above measured ones, but those of Pt's alloys with Cr or Fe (CrPt₃, FePt, FePt₃ and Fe₃Pt) lay about as far below.", "r²SCAN can give a metal moments that are too large, or that the real one lacks, and can choose the wrong order."], "values": {"formation_energy_eV_per_atom": -0.268, "energy_above_hull_meV_per_atom": 109, "cohesive_energy_eV_per_atom": 5.22, "band_gap_eV": 0.0, "states_at_fermi_level_per_eV_per_atom": 0.31, "unenhanced_sommerfeld_coefficient_mJ_per_K2_per_mol_of_atoms": 0.73, "density_g_per_cm3": 6.98, "volume_Å3_per_atom": 15.96, "magnetic_order": "antiferromagnetic", "kind_of_order_is_decided_in_this_method": true, "net_moment_μB_per_formula_unit": 0.0, "dimensions_of_bonding": 3, "is_polar": false, "nearest_neighbours_Å": {"Fe–C": 1.85, "Fe–Ge": 2.53, "La–C": 2.73}, "neighbours": {"La": "4 C at 2.73 Å, 3 Ge (1 at 3.10 and 2 at 3.16 Å), 10 Fe (4 at 3.24, 4 at 3.36 and 2 at 3.52 Å) and 2 La at 3.80 Å", "Fe": "1 C at 1.85 Å, 3 Ge (2 at 2.53 and 1 at 2.55 Å), 3 Fe (1 at 2.79 and 2 at 2.91 Å) and 4 La (2 at 3.24 and 2 at 3.36 Å)", "Ge": "6 Fe (4 at 2.53 and 2 at 2.55 Å) and 3 La (1 at 3.10 and 2 at 3.16 Å)", "C": "2 Fe at 1.85 Å (180° apart) and 4 La at 2.73 Å [CFe₂La₄ octahedron]"}, "shortest_distances_of_other_pairs_Å": {"Ge–Ge": 3.94}, "lowest_mixture_of_other_formulas": [{"formula": "LaGe", "space_group": "Cmcm", "share_of_atoms": 0.4, "formation_energy_eV_per_atom": -0.942, "structure_is_from": "the Materials Project"}, {"formula": "Fe", "share_of_atoms": 0.4}, {"formula": "C", "share_of_atoms": 0.2}], "energy_above_that_mixture_meV_per_atom": 109}, "structure": {"cell": {"a": 3.936, "b": 11.142, "c": 7.278}, "sites": [["La", "4c", 0, 0.4512, 0.25], ["Fe", "8f", 0, 0.1615, 0.0586], ["Ge", "4c", 0, 0.7298, 0.25], ["C", "4a", 0, 0, 0]], "relaxed_in": "r²SCAN", "before_relaxation": {"source": "a calculated one from the Alexandria database", "space_group": "Cmcm", "cell": {"a": 4.07, "b": 10.774, "c": 6.856}, "sites": [["La", "4c", 0, 0.4437, 0.25], ["Fe", "8f", 0, 0.1603, 0.0679], ["Ge", "4c", 0, 0.727, 0.25], ["C", "4a", 0, 0, 0]]}}, "notes_on_the_results": {"notes": ["Through its 4 C, La shares edges with 4 La, and corners with 4 La (La–C–La 180°). That count leaves out Fe and Ge.", "The formation energy is relative to double hcp La, ferromagnetic bcc Fe, diamond Ge and graphite."]}, "run_times": {"relaxation_and_ground_state": ["The learned potential PET-OMat, first guess at the structure, which DFT may not use (10 atoms): 11 s on 4 vCPUs (AMD EPYC).", "r²SCAN single point, 6 runs (10 atoms): from 18 s (72 k-points, spin-polarised) to 76 s (300 k-points, spin-polarised, light settings) on 4 vCPUs (Intel Xeon), summing to 3.7 min.", "r²SCAN single point, 13 runs (spin-polarised): from 16 s (10 atoms, 300 k-points, light settings) to 45 s (20 atoms, 270 k-points) on 16 vCPUs (Intel Xeon), summing to 5.0 min.", "r²SCAN relaxation, 10 runs: from 14 s (10 atoms, 240 k-points, 7 steps) to 81 s (20 atoms, 120 k-points, spin-polarised, 10 steps) on 16 vCPUs (Intel Xeon), summing to 7.5 min.", "r²SCAN single point with band energies (20 atoms, 270 k-points, bands at 150 k-points, spin-polarised): 2.4 min on 16 vCPUs (Intel Xeon).", "Together these used 4.2 vCPU-hours."]}}